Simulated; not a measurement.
{"formula": "FrYS4", "space_group": "P4/nbm", "property": "electric field gradients and quadrupole couplings", "method": {"name": "r²SCAN+rVV10", "program": "dft", "known_error": "In our tests on 74 crystals, 83 quadrupole couplings of various elements lay typically 10% from the measured ones, and within 25% four times in five, though small ones can be far off."}, "notes": ["The gradients are for atoms at rest. Vzz is the tensor's principal value of largest size. A coupling is the size of eQVzz/h, for the isotope's tabulated quadrupole moment Q (Stone, IAEA, INDC(NDS)-0833, 2021).", "We haven't compared a gradient at Fr with measurement, so the known error doesn't cover it.", "The values leave out spin–orbit coupling.", "The remaining notes are on the crystal's structure and ground state.", "Nearly all the compounds of Fr from which the hull is built are copies of like elements' compounds, so a missing competing phase is likelier than usual.", "The gap in r²SCAN+rVV10 is typically 20 to 30% too narrow, by our tests."], "values": {"sites": {"Fr": {"Vzz_1e21_V_per_m2": -34.4, "asymmetry": 0.0}, "Y": {"Vzz_1e21_V_per_m2": 2.12, "asymmetry": 0.0}, "S": {"Vzz_1e21_V_per_m2": 25.7, "asymmetry": 0.05, "Vzz_axis": "at right angles to c (towards a neighbouring S)", "isotope": "33S", "quadrupole_coupling_size_MHz": 43.2, "highest_NQR_line_MHz": 21.6}}}, "structure": {"origin_choice": 2, "cell": {"a": 5.953, "c": 8.735}, "sites": [["Fr", "2a", 0.25, 0.25, 0], ["Y", "2b", 0.25, 0.25, 0.5], ["S", "8m", 0.125, 0.875, 0.3158]], "relaxed_in": "r²SCAN+rVV10", "starting_structure": "a guess, made by putting other elements into another crystal's structure, with its cell estimated from like compounds, by learned potentials and a fit to DFT's volumes"}, "ground_state": {"method": "r²SCAN+rVV10", "program": "dft", "energy_above_hull_meV_per_atom": 0, "magnetic_order": "none"}, "notes_on_the_results": {"notes": ["Among the atoms of S, Vzz lies along 2 different directions.", "By Löwdin's projections, S's p orbital along the axis of Vzz holds 1.06 electrons, and the two across it 1.75 each on average. These counts move charge from anions to cations, so they compare only between sites with like neighbours, and to about 0.03 electron. In our tests such counts followed large changes of a gradient, but not always those of about 10%."]}, "run_times": {"this_property": ["r²SCAN+rVV10 single point with electric field gradients (12 atoms, 150 k-points): 31 s on 4 vCPUs (Intel Xeon).", "r²SCAN+rVV10 single point (12 atoms, 150 k-points): 37 s on 4 vCPUs (Intel Xeon).", "Together these used 4.5 vCPU-minutes."]}}